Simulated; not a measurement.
{"formula": "NiCu2Zn", "space_group": "P4/mmm", "property": "Seebeck coefficient against doping and temperature", "of": {"carriers": "holes"}, "method": {"name": "Boltzmann equation at a constant relaxation time, on HSE06's bands with spin–orbit coupling, as our own script fitted them to its levels and r²SCAN's", "program": "The DFT code and BoltzTraP2 26.3.1", "known_error": "In our tests on five undoped semimetals at 300 K, it had the wrong sign in two, and missed the measured coefficients by 8 to 79 μV/K, while it gave another, Fe₂VAl, a false gap of about 1 eV. In later tests with the DFT code on ScAs and WSi₂, whose bands overlap by over 1 eV, it had the right signs, and missed their small coefficients by up to 7 μV/K. Our only test on a doped crystal whose bands overlap by over 0.1 eV in r²SCAN was Cu₃SbSe₄, which is really a semiconductor, and there it missed measured coefficients by up to 370 μV/K."}, "notes": ["Each mass is that of one parabolic band with as many holes and the same conductivity or Seebeck coefficient. Those are of the holes alone, and count the undoped crystal's own among them.", "The values without an axis are for grains of all orientations side by side.", "While one sign of carrier conducts, the coefficient depends on how the relaxation time changes with energy, and not on its length. The second set of values has scattering in proportion to the density of states, which in doped crystals missed measurements by more, nearly always falling short, and sometimes had the wrong sign. Among undoped semimetals it had the measured sign in CoSi, NbP, NbAs, TaAs and ScAs, but on r²SCAN's bands not in Fe₂VAl.", "Doping only moves the Fermi level in the static crystal's bands, which is crude at 10²¹ per cm³. Phonon drag and polarons are left out, and whether the crystal can be so doped or so heated isn't calculated."], "caution": "Some of these results are doubtful; see the notes after them.", "structure": {"cell": {"a": 3.543, "c": 3.665}, "sites": [["Ni", "1a", 0, 0, 0], ["Cu", "2e", 0, 0.5, 0.5], ["Zn", "1c", 0.5, 0.5, 0]], "relaxed_in": "r²SCAN", "starting_structure": "a measured one from the Crystallography Open Database"}, "values": {"seebeck_coefficient_microvolt_per_K": null}, "ground_state": {"method": "r²SCAN", "program": "dft", "energy_above_hull_meV_per_atom": 6, "magnetic_order": "none"}, "notes_on_the_results": {"notes": ["The fit to HSE06's levels misses by more than our check allows. The interpolation misses further points by about 25 meV, which is more than our check allows. So the figures are only a guide, and aren't counted as this crystal's values.", "The bands are r²SCAN's, corrected by a fit to HSE06's own levels at 108 k-points. Near the edges the fit misses a point that is left out of it by about 542 meV, on average.", "The bands have an overlap of 2.80 eV, against an overlap of 1.99 eV in r²SCAN with spin–orbit coupling. A narrow gap or an overlap can change much with the method, and these results with it.", "Within 0.3 eV of their top, the valence bands have maxima at a point near k = (0.08, 0.08, 0) (4 valleys). Here k is in the reciprocal axes of the conventional cell. Valleys with a barrier of under 15 meV between them count as one.", "BoltzTraP2 interpolated the bands from 655 k-points that symmetry leaves distinct, and misses further points in and around the overlap by about 25 meV.", "If the real crystal has a gap, even HSE06 may leave it too narrow or closed, since the structure was relaxed without one, which can move the bonds that set it.", "The undoped crystal's own electrons and holes change the coefficient by 10 μV/K or more up to 10²¹ per cm³ at 300 K, up to 10²¹ at 600 K and up to 10²¹ at 900 K, and the second set's often at heavier doping and lower temperature too. Those values, of which some even have their sign reversed, hang on the overlap, and on giving electrons and holes the same relaxation time.", "The undoped values hang on the overlap, and the coefficient above all on the assumption that electrons and holes have the same relaxation time. At 300 and 600 K the two sets disagree even in its sign, so the bands alone don't settle it.", "No doping that was calculated gives the coefficient the carriers' own sign, so they have no power factor."]}, "run_times": {"this_property": ["r²SCAN+SOC single point with band energies, 6 runs (4 atoms, 1,024 k-points): from 14 s (bands at 28 k-points) to 22 s (bands at 90 k-points) on 4 vCPUs (AMD EPYC), summing to 1.8 min.", "r²SCAN+SOC single point with band energies, 4 runs (4 atoms, 1,024 k-points): from 12 s (bands at 128 k-points) to 23 s (bands at 129 k-points) on 16 vCPUs (AMD EPYC), summing to 64 s.", "Gaussian-process model of a hybrid's correction to the bands, 5 runs: 1 to 2 s each on 4 vCPUs (Intel Xeon), summing to 6 s.", "HSE06+SOC single point with band energies, 4 runs (4 atoms, 108 k-points, light settings): from 3.9 min (bands at 20 k-points) to 6.0 min (bands at 28 k-points) on 16 vCPUs (AMD EPYC), summing to 19 min.", "BoltzTraP2, band interpolation and Boltzmann transport (4 atoms, 12 bands, 655 irreducible k-points): 65 s on 4 vCPUs (Intel Xeon).", "BoltzTraP2, band interpolation and search for valleys (4 atoms, 12 bands, 655 irreducible k-points): 48 s on 4 vCPUs (Intel Xeon).", "Together these used 5.7 vCPU-hours."]}}